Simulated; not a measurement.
{"formula": "NbCoSn", "space_group": "F-43m", "property": "large polarons", "method": {"name": "r²SCAN, by Fröhlich's model and Feynman's solution of it, from the band masses, the Born charges and the vibrations at Γ", "program": "our DFT code", "known_error": "In our tests on six simple semiconductors and halides, the electrons' coupling lay within 20% of the value that follows from measurements in five (listed by Devreese, arXiv:cond-mat/0004497) and was half of it in CuCl (whose measured phonon we took from memory), and holes, edges of d or f bands and compounds of Pb, Bi or Po weren't tested."}, "notes": ["Spin–orbit coupling is left out. Where an edge is made of the levels of Sn, other than s levels, it can change that carrier's mass severalfold, and the other values change with the mass.", "Masses are in electron masses, at the polar phonons' energy from each band edge, and α is the Fröhlich coupling. The model leaves out short-range forces, which can trap a carrier whatever its α.", "The remaining notes are on the crystal's structure and ground state.", "In an intermetallic compound, boride, carbide or silicide of a transition metal, the gap in r²SCAN can be too wide as well as too narrow."], "caution": "Some of these results are doubtful; see the notes after them.", "values": {"electron_frohlich_coupling": 0.363, "electron_polaron_binding_meV": 14, "electron_polaron_mass_m_e": 1.5, "hole_frohlich_coupling": null, "hole_polaron_binding_meV": null, "hole_polaron_mass_m_e": null, "mean_longitudinal_polar_phonon_meV": 39}, "structure": {"cell": {"a": 5.93}, "sites": [["Nb", "4a", 0, 0, 0], ["Co", "4c", 0.25, 0.25, 0.25], ["Sn", "4b", 0.5, 0.5, 0.5]], "relaxed_in": "r²SCAN", "starting_structure": "a calculated one from the Materials Project"}, "ground_state": {"method": "r²SCAN", "program": "our DFT code", "energy_above_hull_meV_per_atom": 0, "magnetic_order": "none"}, "repeats": [{"of": "large polarons", "report": ["Where the record gives no value, any figure that this repeat has for it isn't a value either.", "Large polarons: repeated with the electronic permittivity and Born charges from finite fields in VASP with r²SCAN, and the bands from VASP, at its own edges.", "ε∞ is 21.84 and ε₀ is 34.1, and 1/ε∞ − 1/ε₀, as a mean over directions, is 0.0165. The longitudinal polar modes that screen most lie at about 39 meV.", "Electrons, at X: the conductivity mass is 1.4, and α uses ⟨√m⟩² = 1.4. With a mean phonon of 39 meV, α is 0.37 and the length √(ħ/2mω) is 8.3 Å. The polaron is bound by 14.3 meV, and its mass is 1.5.", "Holes, at L: the conductivity mass is 1.4, and α uses ⟨√m⟩² = 1.3, over 2 bands. With a mean phonon of 39 meV, α is 0.36 and the length √(ħ/2mω) is 8.6 Å. The polaron is bound by 13.9 meV, and its mass is 1.5. None of these numbers for the holes counts as a value, since in r²SCAN they would be shared with another valley at W, within 0.05 eV of this one, which the model leaves out."]}], "notes_on_the_results": {"notes": ["ε∞ is 21.96 and ε₀ is 34.2, and 1/ε∞ − 1/ε₀, as a mean over directions, is 0.0163. The longitudinal polar modes that screen most lie at about 39 meV.", "Electrons, at X: the conductivity mass is 1.4, and α uses ⟨√m⟩² = 1.4. Summed over the polar modes, α is 0.36, and with a mean phonon of 39 meV the length √(ħ/2mω) is 8.3 Å. The polaron is bound by 14.2 meV, and its mass is 1.5.", "Holes, at L: the conductivity mass is 1.4, and α uses ⟨√m⟩² = 1.3, over 2 bands. Summed over the polar modes, α is 0.35, and with a mean phonon of 39 meV the length √(ħ/2mω) is 8.5 Å. The polaron is bound by 13.8 meV, and its mass is 1.5. None of these numbers for the holes counts as a value, since in r²SCAN another valley at W, or a flat stretch of the band, lies within 0.05 eV of their edge, and the model leaves that out.", "With so narrow a calculated gap, ε∞ and a light band's mass can be far off, and the polarons' values with them.", "The remaining notes are on the crystal's structure and ground state.", "Learned potentials relaxed some other structures of this formula and put them higher, and DFT didn't calculate them, so one may still be lower."]}, "run_times": {"this_property": ["Our DFT code, r²SCAN DFPT Γ-point phonons, permittivity and Born charges with their ground state (3 atoms, 7×7×7 k-mesh, further k-points of its own for the field's response): 35 s on 4 vCPUs (Intel Xeon Platinum 8259CL).", "Our DFT code, r²SCAN single point with band energies, 4 runs (3 atoms, 6×6×6 k-mesh): from 4 s (bands at 5 k-points) to 6 s (bands at 56 k-points) on 4 vCPUs (AMD EPYC), summing to 20 s.", "Together these used 3.7 vCPU-minutes."]}}